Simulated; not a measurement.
{"formula": "CdZn4O5", "space_group": "I-4m2", "property": "point defect", "of": {"defect": "interstitial Zn"}, "method": {"name": "DD-RSH-CAM supercell at one k-point, with the atoms held where r²SCAN left them after a search in PBEsol, and corrected for its size", "program": "VASP 6.6.1, with our DFT code for the band gap and the permittivities, and pydefect 0.10.1 for the correction"}, "notes": ["Charges from +2 to 0 were calculated, in a supercell of 90 atoms whose images lie 9.8 Å apart. There, at one mean-value k-point, away from Γ, VASP relaxed six defect structures with PBEsol, and then, with r²SCAN, the best at each charge that the defect held. A relaxation stops, often at its first step in the second functional, once it is predicted to gain under 4 meV more in the first or 8 meV in the second, and that gain is counted. One that runs out of steps may have up to 50 meV left. The size correction (after Kumagai and Oba) uses a static permittivity of 10.1 to 10.4 by axis.", "Only its likeliest places were calculated, so a lower one may have been missed.", "The remaining notes are on the crystal's structure and ground state.", "The gap of an oxide of Zn, Cd, In or tetravalent Sn in r²SCAN is often half the real one."], "caution": "Some of these results are doubtful; see the notes after them.", "structure": {"cell": {"a": 3.276, "c": 23.46}, "sites": [["Cd", "2a", 0, 0, 0], ["Zn", "4e", 0, 0, 0.2028], ["Zn", "4e", 0, 0, 0.3914], ["O", "2c", 0, 0.5, 0.25], ["O", "4f", 0, 0.5, 0.0615], ["O", "4f", 0, 0.5, 0.6557]], "relaxed_in": "r²SCAN", "starting_structure": "a calculated one, made by putting other elements into a structure from the Materials Project or the Crystallography Open Database and relaxing it with the learned potential PET-OMat"}, "values": {"stable_charges": null, "transition_levels": null}, "ground_state": {"method": "r²SCAN", "program": "our DFT code", "energy_above_hull_meV_per_atom": 38, "magnetic_order": "none"}, "notes_on_the_results": {"notes": ["VASP then ran DD-RSH-CAM on two of the defect's structures and on the perfect cell, with the atoms held. Those are the states that were stable in r²SCAN or might become so, and the hybrid hasn't tested any other charge. The valence-band top is the perfect cell's highest level, moved by r²SCAN's step from its k-point to the true top, and the gap of 2.9 eV is DD-RSH-CAM's by our DFT code. DD-RSH-CAM's share of exact exchange falls from 100% at short range to 19% at long range, which is the inverse of the crystal's electronic permittivity, and is half way between at 0.4 Å.", "Its levels in DD-RSH-CAM aren't settled, since at a charge of +1 a carrier has a wide orbital, which in so small a cell gains up to 0.3 eV too much by exchange with itself.", "Counting from the valence-band top, the study from r²SCAN's energies, in HSE06's gap of 1.9 eV, has (+2/+1) shallow, about 0.085 eV from the conduction-band bottom by a hydrogen-like model; (+1/0) shallow, about 0.021 eV from the conduction-band bottom by a hydrogen-like model.", "These further numbers aren't settled. By DD-RSH-CAM's own states, at +2 and +1, (+2/+1) lies 0.23 eV below the conduction-band bottom. The energy of so spread an electron depends on the cell. At its one k-point, the perfect crystal's lowest empty level lies 0.75 eV above the conduction-band bottom, and the electron gains up to 0.33 eV by exchange with itself."], "on_the_method": {"known_error": "This sort of defect wasn't checked systematically, but donors' levels deeper than 0.1 eV were 0.4 eV from measured ones on average, and anion vacancies' 0.2 eV."}}, "run_times": {"this_property": ["Our DFT code, r²SCAN DFPT permittivity and Born charges with their ground state (10 atoms, 288 k-points, 1,944-point k-mesh for the density and further k-points of its own for the field's response): 7.4 min on 4 vCPUs (AMD EPYC 9R45).", "Our DFT code, RPA@r²SCAN dielectric matrix at one q-point with its ground state (10 atoms, 9 k-points, 1,130 empty bands, 150 eV screening cutoff): 55 s on 16 vCPUs (Intel Xeon).", "Our DFT code, DD-RSH-CAM single point (10 atoms, 144 k-points): 23 min on 16 vCPUs (AMD EPYC).", "Our DFT code, r²SCAN single point (10 atoms, 81 k-points): 4 s on 4 vCPUs (Intel Xeon 6975P-C).", "Our DFT code, HSE06 single point (10 atoms, 144 k-points): 15 min on 16 vCPUs (AMD EPYC).", "Our DFT code, r²SCAN single point with band energies (10 atoms, 243 k-points, bands at 4 k-points): 8 s on 4 vCPUs (AMD EPYC 9R45).", "Our DFT code, r²SCAN DFPT Γ-point phonons, permittivity and Born charges with their ground state (10 atoms, 288 k-points, 1,944-point k-mesh for the density and further k-points of its own for the field's response): 9.3 min on 4 vCPUs (Intel Xeon 6975P-C).", "pydefect, finite-size charge corrections, 7 runs: 2 to 3 s each on 4 vCPUs, summing to 19 s.", "Its runs, timed or not, include those on the perfect crystal, and the semilocal search for the defect's structures."]}}